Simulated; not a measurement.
{"formula": "Ba12Pt5As", "space_group": "C2/m", "property": "Bader charges", "method": {"name": "r²SCAN+rVV10, with Bader's analysis of the density", "program": "our DFT code", "known_error": "In our tests on over 100 crystals, our DFT code's and VASP's mean charges of an element differed by 0.01 e in the median, and by about 0.3 e at most, in perchlorates, where our DFT code's match a calculation with all the electrons."}, "notes": ["Sites are numbered by element in the order of the structure's list, and are given only where an element's atoms differ by 0.05 e or more.", "A Bader charge is not an oxidation state: in a salt it's usually smaller, and in an alloy it also counts how the atoms share the space.", "Our own script averages the atoms' charges, and gives any maximum of the density on a bond between two like atoms of a non-metal or metalloid to those atoms.", "Electrons between the atoms, as in an electride, count as an atom's unless the density has a maximum there.", "The values leave out spin–orbit coupling."], "structure": {"cell": {"a": 7.937, "b": 13.75, "c": 15.33, "beta": 99.75}, "sites": [["Ba", "4i", 0.1972, 0, 0.6133], ["Ba", "4i", 0.3692, 0, 0.1099], ["Ba", "8j", 0.1305, 0.1667, 0.8897], ["Ba", "8j", 0.2069, 0.3301, 0.6134], ["Pt", "2a", 0, 0, 0], ["Pt", "4g", 0, 0.333, 0], ["Pt", "4h", 0, 0.1668, 0.5], ["As", "2d", 0, 0.5, 0.5]], "relaxed_in": "r²SCAN+rVV10", "starting_structure": "a calculated one from the Alexandria database"}, "values": {"mean_charges_e": {"Ba": 0.88, "Pt": -1.74, "As": -1.84}, "charges_of_unlike_sites_e": {"Ba1": 0.9, "Ba2": 0.89, "Ba3": 0.84, "Ba4": 0.9}, "mean_basin_volumes_Å3": {"Ba": 46.5, "Pt": 44.1, "As": 45.5}}, "ground_state": {"method": "r²SCAN+rVV10", "program": "our DFT code", "energy_above_hull_meV_per_atom": 42, "magnetic_order": "none"}, "run_times": {"this_property": ["Our DFT code, r²SCAN+rVV10 single point with Bader charges (18 atoms, 120 k-points): 46 s on 16 vCPUs (Intel Xeon)."]}}